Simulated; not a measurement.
{"formula": "CaAuSi2", "space_group": "P2_1/m", "property": "Mössbauer parameters", "of": {"nucleus": "197Au"}, "method": {"name": "r²SCAN", "program": "dft", "known_error": "Those of linear gold(I) were 11 to 38% too small, and those of square-planar gold(III) up to 1.9 mm/s off, most of all where the measured one is near zero."}, "notes": ["Spin–orbit coupling is left out, which can move the gradients at and beside Au. In our tests it moved some heavy elements' by next to nothing, and Bi's in Bi₂Se₃ by over half.", "Where the asymmetry is near 1, the signs and Vzz's axis say little.", "The line was fitted to shifts from −1.47 to +2.45 mm/s, so one outside that range may be further off."], "values": {"sites": {"Au": {"isomer_shift_mm_per_s": null, "quadrupole_splitting_mm_per_s": 2.84, "Vzz_1e21_V_per_m2": 23.5, "asymmetry": 0.94, "Vzz_axis": "along b"}}}, "structure": {"cell": {"a": 4.35, "b": 3.879, "c": 9.406, "beta": 99.13}, "sites": [["Ca", "2e", 0.063, 0.25, 0.1947], ["Au", "2e", 0.4153, 0.25, 0.6696], ["Si", "2e", 0.4647, 0.25, 0.9306], ["Si", "2e", 0.8308, 0.25, 0.5131]], "relaxed_in": "r²SCAN", "starting_structure": "a calculated one from the Alexandria database"}, "ground_state": {"method": "r²SCAN", "program": "dft", "energy_above_hull_meV_per_atom": 62, "magnetic_order": "none"}, "notes_on_the_results": {"notes": ["The parameters are for atoms at rest. Velocities are for the γ ray of 77.3 keV. The splitting has the sign of eQVzz, for the ground level's tabulated quadrupole moment Q of +547 mb (Stone, IAEA, INDC(NDS)-0833, 2021).", "At Au the isomer shift comes out as +3.51 mm/s.", "By Löwdin's projections in the DFT code, Au's d orbitals hold 9.57 electrons, and dxy + dx²−y² − (dxz + dyz)/2 − dz² is −0.03, with z along the axis of Vzz. These counts move charge from anions to cations, so they compare only between sites with like neighbours, and to about 0.03 electron. A positive imbalance makes Vzz more positive, but uneven p orbitals, which aren't counted, often outweigh it.", "The isomer shift is against a source in Pt, from the density at the nucleus by a straight line that is fitted to the measured shifts of 12 sites. It misses those by nearly a fifth of their range, so the shift isn't given as a value."]}, "run_times": {"this_property": ["r²SCAN single point with electric field gradients (8 atoms, 2,464 k-points): 3.1 min on 4 vCPUs (Intel Xeon).", "r²SCAN single point with electric field gradients on a coarser k-mesh as a check (8 atoms, 1,200 k-points): 53 s on 4 vCPUs (Intel Xeon).", "r²SCAN single point (8 atoms, 576 k-points): 11 s on 16 vCPUs (AMD EPYC).", "Together these used 19 vCPU-minutes."]}}